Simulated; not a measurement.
{"formula": "V3Ir", "space_group": "Pm-3n", "property": "orbital make-up of the electronic states", "method": {"name": "r²SCAN, with Löwdin's projections of the states", "program": "our DFT code", "known_error": "In our tests on 61 crystals, our DFT code and VASP agreed within 0.05 eV on a centre and 1 point on a share nine times in ten, but another choice of orbitals often changes a share by 10 to 60% of itself, and typically moves a centre by 0.1 eV, or by 0.3 for an early metal's d and 0.7 for a metal's p."}, "notes": ["Our DFT code projects the states on free atoms' orbitals, made orthogonal by Löwdin's method, and our own script averages over energy, so counts and shares are approximate.", "A shell's centre is the mean energy of the middle 80% of its filled states, over all its element's atoms, and its marks are the means around their 10% and 90% points. Its count includes its share of the bonds, so a formally empty shell has one too.", "Energies are from the Fermi level, and states are counted down to −12 eV, or −17 for V 3d. A shell may have gaps between its marks, so its centre is a mean and needn't be a level. Weight in a distant band can pull a mark far out, and the centre too.", "Densities of states are of both spins, and are converged to about 5%, except beside narrow peaks and in dips. Those at the Fermi level are averaged over about 0.1 eV, so beside a steep edge they take in its tail.", "The rest of the states lies in shells that aren't named, such as most elements' outer s, or in no orbital, as between the atoms. Most metals' empty p shells aren't projected on, so their neighbours' counts and shares take in part of that weight.", "These states are calculated without spin–orbit coupling, which would split Ir 5d."], "caution": "The crystal's structure or ground state is in some doubt; see the notes after the results.", "values": {"filled_shells": {"V 3d": {"electrons_per_atom": 3.9, "centre_eV": -2.0, "lower_mark_eV": -4.7, "upper_mark_eV": -0.6}, "Ir 5d": {"electrons_per_atom": 7.8, "centre_eV": -4.07, "lower_mark_eV": -5.0, "upper_mark_eV": -2.2}}, "states_at_the_fermi_level_per_eV_per_atom": 0.45, "mean_states_per_eV_per_atom_in_ranges_from_the_fermi_level": {"−1.5 to 0 eV": 1.05, "−0.3 to 0 eV": 0.46, "0 to 0.3 eV": 0.75, "0 to 1.5 eV": 1.08}, "shares_at_the_fermi_level_percent": {"V 3d": 79, "Ir 5d": 10, "the rest": 11}, "states_at_the_fermi_level_per_eV_per_atom_of_its_element": {"V 3d": 0.47, "Ir 5d": 0.18}}, "structure": {"cell": {"a": 4.756}, "sites": [["V", "6c", 0.25, 0, 0.5], ["Ir", "2a", 0, 0, 0]], "relaxed_in": "r²SCAN", "starting_structure": "a measured one from the Crystallography Open Database"}, "ground_state": {"method": "r²SCAN", "program": "our DFT code", "energy_above_hull_meV_per_atom": 0, "magnetic_order": "none"}, "notes_on_the_results": {"notes": ["Within 1.5 eV of the Fermi level the density of states, per eV and atom and averaged over about 0.1 eV, is highest (1.98) at the lower end of that range. Within 1.5 eV of the Fermi level it is lowest (0.43) at −0.10 eV.", "The remaining notes are on the crystal's structure and ground state.", "Learned potentials relaxed some other structures of this formula and put them higher, and DFT didn't calculate them, so one may still be lower."]}, "run_times": {"this_property": ["Our DFT code, r²SCAN single point with density of states (8 atoms, 8×8×8 k-mesh, 14×14×14 k-mesh for the density of states): 16 s on 4 vCPUs (AMD EPYC)."]}}